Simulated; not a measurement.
{"formula": "NiPdB", "space_group": "Fdd2", "property": "optical response and colour of a metal", "method": {"name": "r²SCAN", "program": "dft", "known_error": "In our tests on 21 metals, its reflectance near 633 nm missed the measured one by 4 percentage points in the median, but by 19 to 28 in copper, TiN and AuAl₂, and in an earlier test by 38 in VN."}, "notes": ["The spectrum is that of independent particles, without local fields or spin–orbit coupling. The free electrons' damping isn't calculated, but taken as 0.1 eV. The transitions between bands are smeared by 0.1 eV, and their lifetimes, which would smooth peaks and dips, are left out.", "A reflectance is a flat surface's at normal incidence, and the colour is that of its mirror reflection in daylight. They and ε are means over polarisations. The film is free-standing and has that mean ε, and the sunlight is AM1.5G. The sphere is far smaller than the wavelength, and a value for a range is a mean over photon energy.", "The lowest plasmon is taken as the first energy at which ε₁ rises through zero with an ε₂ under 2, or under 5 if that zero is sharp. The strongest peak of energy loss can lie far higher. Over 8 eV ε₁ often grazes zero, so the plasmon can be many eV wide, and another zero could have counted. Its energy hasn't been tested against measurement."], "structure": {"cell": {"a": 8.468, "b": 9.696, "c": 6.308}, "sites": [["Ni", "16b", 0.0197, 0.1258, 0], ["Pd", "16b", 0.0797, 0.1253, 0.5769], ["B", "16b", 0.0596, 0.2307, 0.2739]], "relaxed_in": "r²SCAN", "starting_structure": "a calculated one from the Alexandria database"}, "values": {"unscreened_plasma_energy_of_free_electrons_eV": 3.62, "least_unscreened_plasma_energy_over_polarisations_eV": 3.26, "polarisation_of_plasmon_and_onset": "along b", "lowest_plasmon_eV": 9.74, "interband_onset_eV": null, "reflectance_percent": {"450 nm": 47, "550 nm": 50, "633 nm": 54, "650 nm": 55}, "permittivity_at_633_nm": {"ε1": -2.0, "ε2": 18}, "interband_ε2": {"0.5 eV": 75, "0.75 eV": 51, "1 eV": 35, "1.25 eV": 26, "1.5 eV": 27, "2 eV": 17, "3 eV": 13, "5 eV": 8.4}, "plasmonic_quality_−ε1/ε2_at_633_nm": 0.12, "colour_CIELAB": {"L*": 76, "a*": 2, "b*": 4, "C*": 4}, "sunlight_absorbed_by_an_opaque_piece_percent": 42, "daylight_through_a_10_nm_film_percent": 28, "width_of_hyperbolic_range_eV": 0.0, "absorption_of_a_small_sphere_in_water_um2_per_um3": {"400 to 700 nm": 17, "700 to 1350 nm": 5.4}, "mean_interband_ε2_from_800_to_2500_nm": 40}, "ground_state": {"method": "r²SCAN", "program": "dft", "energy_above_hull_meV_per_atom": 67, "magnetic_order": "none"}, "notes_on_the_results": {"notes": ["The free electrons' plasma energy is 3.62 eV (3.3 along a, 4.2 along b and 3.4 along c). The plasmon is given for light polarised along b, where the crystal conducts best. That polarisation's ε₁ first rises through zero at 1.24 eV, but with an ε₂ of 20 that is too damped to count as a plasmon. The lowest zero that is sharp, or has little loss, is the plasmon at 9.74 eV.", "For light polarised along b, the ε₂ of the transitions between bands is already over 1 at 0.3 eV, the lowest energy that is looked at, so no onset is given. A clear window, in which it stays under 1 just above the plasmon, is looked for only where the plasmon lies under 5 eV.", "The absorption of a small sphere of it in water has no strong, clear peak between 0.5 and 5 eV, but rises to 55 μm² per μm³ by 5 eV. The sphere's plasmon needs ε₁ near −3.5 and a small ε₂.", "From 2.78 eV to 4.46 eV, ε₁ is negative for one polarisation and positive for another, and that is the widest of several such stretches. But to count as hyperbolic it has to be larger in size than ε₂ in both, and no such range is 0.05 eV wide. Within that stretch it comes nearest at 4.16 eV, where ε is −0.24 + 11i along a, 1.8 + 9.7i along b and −1.3 + 9.4i along c."]}, "run_times": {"this_property": ["r²SCAN single point with independent-particle optics (12 atoms, 8×8×8 k-mesh, 163 bands, k·p interpolation between the k-points): 2.6 min on 4 vCPUs (AMD EPYC)."]}}